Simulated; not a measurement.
{"formula": "WTeBr9", "space_group": "P2_1/m", "property": "altermagnetism and spin splitting", "method": {"name": "r²SCAN+U+rVV10 (U = 3 eV on W)", "program": "dft", "known_error": "Its classing of a given order agreed with a second analysis for all 137 antiferromagnets in our tests, so it is as sure as the calculated order and structure."}, "notes": ["The values leave out spin–orbit coupling.", "The remaining notes are on the crystal's structure and ground state.", "The magnetic orders were compared without spin–orbit coupling, which is strong on W, and can change which is lowest.", "r²SCAN+U+rVV10 can choose the wrong magnetic order, or give one to a crystal that really has none."], "caution": "The crystal's structure or ground state is in some doubt; see the notes after the results.", "values": {"is_altermagnet": false, "largest_spin_moment_within_a_sphere_μB": 0.74}, "structure": {"cell": {"a": 6.565, "b": 11.269, "c": 9.857, "beta": 103.03}, "sites": [["W", "2e", 0.1403, 0.25, 0.1404], ["Te", "2e", 0.2621, 0.25, 0.542], ["Br", "2e", 0.502, 0.25, 0.3158], ["Br", "2e", 0.7805, 0.25, 0.0011], ["Br", "2e", 0.9627, 0.25, 0.6641], ["Br", "4f", 0.0326, 0.0956, 0.3055], ["Br", "4f", 0.2566, 0.0918, 0.01], ["Br", "4f", 0.4657, 0.0823, 0.6782]], "relaxed_in": "r²SCAN+U+rVV10 (U = 3 eV on W)", "starting_structure": "a calculated one from the Materials Project"}, "ground_state": {"method": "r²SCAN+U+rVV10", "program": "dft", "energy_above_hull_meV_per_atom": 13, "magnetic_order": "antiferromagnetic"}, "notes_on_the_results": {"notes": ["In the calculated order, spins are parallel out to 6.36 Å, and opposed in all of the W–W pairs at 6.57 Å and in all at 8.22 Å. The real crystal's pattern can be another.", "It isn't an altermagnet, since a translation takes one spin's atoms to the other's, which makes the two spins' bands the same at every k-point. None of the orders that were searched is one.", "The remaining notes are on the crystal's structure and ground state.", "The gap in r²SCAN+U+rVV10 may be too narrow, but a U on Mo or W can also open a gap in a crystal that is really a metal."]}}